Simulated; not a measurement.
{"material": "amorphous SiO₂/largely crystalline HfO₂ with an oxide layer of 75% Ti and 25% Mo", "family": "dipole layers between amorphous silica and largely crystalline hafnia", "design": {"dopant": "Ti", "codopant": "Mo", "share": 25}, "added_cations_1e14_per_cm2": {"Mo": 1.81, "Ti": 5.44}, "method": "Learned potentials made this structure. NEP89 quenched the two films, and PET-MAD relaxed them, and then, with every mass set to 25 u, melted the middle of the stack at 5000 K, held it at 3200 K for 4.5 ps, cooled it to 1400 K in 9 ps and then to 100 K, and relaxed it. r²SCAN at 500 eV (PAW, Γ point, dipole correction) then relaxed it for up to 12 steps, towards 0.12 eV/Å. Atoms tagged 0 stayed where the potentials put them, and those tagged 2 moved as one body. The undoped stacks' and crystalline oxides' values were calculated beforehand in the DFT code, with the same PAW files. A threshold shift is the vacuum step of a blank, which is the same stack with a layer of HfO₂, less this stack's.", "check_against_measurements": "This method missed its check: for six elements, differences between mean shifts were 0.32 V off, where 0.25 was allowed and predicting no change gives 0.44. That supports a large change's direction, and not its size. The other quantities are unchecked. No measured shift was compared for Mo. Measured with Ti alone, in other stacks: about +0.25 V for 1 nm of its oxide (Maeng et al., Applied Physics Letters 96, 082905, 2010).", "limits": "There is no silicon channel, gate metal or fixed charge, and the layer was put at the interface by hand. The potentials have no explicit long-range electrostatics. PET-MAD's energies favour large dipoles more than r²SCAN's do, so it probably exaggerates differences between layers. The slab's free faces can set its gap. The melt's height is fixed by an assumed volume for each oxide, which the added thickness mostly repeats.", "note": "This is one small glass. Its step scatters from glass to glass by 0.6 to 1.2 V, depending on the layer, so only the mean of many is a prediction. A state's shares are as the DFT code divides it among the atoms, and another division would give other shares.", "zero_of_the_shifts": "The blank only adds HfO₂ to HfO₂, which should shift nothing, yet its vacuum step lies 0.26 ± 0.05 V from that of the stack with no layer, for an unknown cause. So the zero of these shifts is unsure by about that much, and those from the blank were mostly more negative than the measured ones. This layer's mean shift is negative from the blank and positive from the stack with no layer, so the calculation doesn't show which way it moves a threshold.", "threshold_shift_of_all_cells_V": {"mean": -0.128, "standard_error": 0.061, "cells": 125, "mean_from_the_stack_with_no_layer": 0.131}, "r2SCAN": {"vacuum_step_hafnia_less_silica_eV": -1.255, "slab_gap_eV": 2.881, "highest_filled_state_shares": {"O": 0.95, "Si": 0.0, "Hf": 0.05, "Ti": 0.0, "Mo": 0.0}, "lowest_empty_state_shares": {"O": 0.35, "Si": 0.0, "Hf": 0.02, "Ti": 0.18, "Mo": 0.45}, "threshold_shift_V": -0.421, "largest_force_left_eV_per_angstrom": 0.1, "dopants": {"Mo": {"effective_coordination_number": 3.72, "oxygen_bond_angstrom": 1.787, "share_of_its_oxygens_on_Si": 0.0, "share_of_its_oxygens_on_Hf": 0.29}, "Ti": {"effective_coordination_number": 4.37, "oxygen_bond_angstrom": 1.881, "share_of_its_oxygens_on_Si": 0.27, "share_of_its_oxygens_on_Hf": 0.5}}, "Si_O_Si_bridges": 45, "oxygens_on_one_Si": 6, "O_O_bonds": 0}, "structure_from_the_learned_potentials": {"cell_angstrom": [10.5, 10.5, 29.0], "elements": "O O O O Si O O Si Si Si O O Si O O O O Si Si O O O O O Si Si O Si O O O O O Si Si Si O Si Si Si Si O O O O O O Si O O O O O O O O O O Si Si Si O O Si O O Si O O O Si O O O Hf O O Hf O O O Hf O O Hf O Hf Hf O O O O Hf Hf Hf O O O Hf Hf O O O O O O O Hf Hf Hf Hf O O Hf Hf O O O O Hf O O Hf Hf O Hf O Hf O O O Hf O O O O O O Hf O O O O O O Ti O Mo Ti Ti O O O O O O O Ti O O O O O O Mo O O O Ti Ti", "tags": "01001011111001110110111010011010100000000111001001101010000100000110111021211212122221222112111221122222221111111222111112112112121212122222121111111111111111111111111111", "positions_angstrom": [[6.782, 2.084, 7.325], [9.353, 8.211, 10.788], [2.41, 1.189, 8.122], [6.141, 0.869, 5.085], [1.327, 6.304, 11.768], [6.708, 7.78, 6.353], [4.987, 7.55, 11.894], [10.49, 2.075, 10.737], [10.091, 5.052, 9.581], [6.276, 8.45, 11.574], [2.7, 3.311, 12.466], [4.824, 8.987, 5.206], [7.979, 6.825, 6.772], [4.967, 2.094, 11.817], [4.767, 6.084, 9.738], [0.718, 5.906, 10.341], [10.348, 5.186, 8.007], [2.408, 0.448, 9.562], [8.387, 7.386, 9.731], [9.706, 1.882, 7.727], [1.424, 1.364, 10.462], [7.272, 8.11, 12.783], [8.674, 5.786, 9.976], [5.014, 4.557, 7.522], [5.207, 0.782, 10.905], [10.426, 5.354, 6.391], [1.465, 5.712, 5.94], [7.938, 7.304, 13.992], [2.028, 9.404, 9.216], [2.702, 5.34, 8.217], [10.201, 3.512, 10.045], [10.083, 3.88, 5.835], [10.436, 2.372, 12.347], [9.359, 0.531, 8.562], [7.016, 2.098, 5.712], [4.957, 0.007, 5.813], [5.346, 5.989, 5.263], [6.513, 0.741, 8.182], [1.21, 9.049, 7.845], [5.143, 7.518, 5.873], [9.977, 2.309, 6.181], [6.917, 7.93, 10.169], [6.425, 3.467, 15.979], [7.614, 5.753, 14.288], [9.336, 6.486, 5.896], [7.905, 10.429, 8.2], [3.784, 0.308, 10.345], [2.366, 6.455, 7.09], [0.948, 1.643, 5.846], [5.951, 10.024, 11.596], [6.113, 1.217, 9.648], [7.331, 5.355, 6.961], [1.026, 7.857, 12.126], [8.602, 1.874, 5.372], [3.856, 3.673, 9.932], [1.222, 7.476, 7.636], [6.362, 3.542, 5.312], [3.753, 7.246, 6.736], [2.174, 0.802, 6.526], [4.45, 6.154, 11.343], [5.979, 4.816, 6.242], [10.334, 9.829, 8.121], [5.356, 10.391, 7.411], [4.13, 4.898, 8.838], [1.809, 9.721, 6.498], [2.89, 6.146, 11.64], [4.091, 3.438, 11.571], [3.577, 0.885, 5.706], [9.426, 1.0, 10.12], [4.955, 4.756, 12.019], [10.03, 8.454, 12.275], [8.545, 7.534, 8.091], [7.642, 5.664, 22.088], [9.442, 4.325, 19.862], [2.39, 6.783, 22.385], [2.42, 7.045, 20.246], [2.421, 4.33, 19.861], [9.392, 1.531, 22.386], [9.34, 6.989, 20.241], [7.639, 8.19, 21.896], [7.499, 1.799, 18.181], [4.14, 4.199, 23.485], [4.132, 2.942, 21.902], [5.89, 8.155, 23.848], [2.389, 1.534, 22.386], [4.11, 6.997, 18.338], [5.892, 6.781, 22.38], [4.139, 9.448, 23.483], [2.392, 5.349, 23.915], [9.289, 5.891, 16.328], [9.413, 9.505, 19.628], [0.637, 8.189, 21.899], [7.694, 8.525, 19.79], [2.539, 0.668, 18.358], [4.189, 3.193, 19.783], [5.893, 5.347, 23.909], [0.638, 2.94, 21.904], [4.214, 9.876, 18.354], [5.908, 0.511, 18.618], [5.891, 1.532, 22.385], [9.391, 2.904, 23.857], [2.388, 8.156, 23.854], [5.89, 0.096, 23.911], [2.391, 0.098, 23.913], [4.14, 0.417, 22.093], [7.64, 2.939, 21.901], [5.923, 4.284, 19.994], [9.421, 5.789, 18.445], [7.748, 3.08, 19.733], [0.572, 3.029, 19.717], [4.146, 8.436, 19.78], [7.091, 9.432, 17.925], [9.151, 3.219, 16.336], [0.64, 9.445, 23.484], [7.641, 9.444, 23.482], [9.391, 0.094, 23.913], [4.296, 4.501, 17.974], [2.078, 9.572, 19.505], [5.838, 7.06, 20.228], [7.724, 1.707, 16.054], [9.29, 0.428, 15.745], [7.641, 0.415, 22.095], [2.375, 5.837, 18.559], [5.903, 5.773, 18.62], [9.389, 8.153, 23.851], [0.491, 8.387, 19.848], [1.336, 7.001, 15.573], [7.642, 4.198, 23.481], [5.899, 1.796, 20.26], [9.389, 5.347, 23.911], [4.264, 1.87, 18.234], [0.641, 4.196, 23.488], [2.418, 1.785, 20.164], [5.889, 2.907, 23.853], [7.638, 4.617, 18.116], [0.641, 0.413, 22.093], [0.642, 5.662, 22.095], [2.389, 2.906, 23.858], [9.392, 6.78, 22.382], [4.132, 8.192, 21.899], [9.418, 1.891, 20.278], [4.139, 5.666, 22.094], [0.629, 4.444, 17.976], [0.663, 7.005, 18.365], [5.07, 8.767, 15.99], [6.663, 8.124, 16.681], [0.844, 4.347, 15.111], [4.202, 3.47, 16.126], [7.537, 4.954, 16.013], [9.68, 0.9, 14.067], [4.134, 10.188, 13.878], [0.792, 1.808, 18.015], [2.527, 3.142, 16.616], [0.717, 2.01, 14.71], [4.019, 4.728, 15.035], [8.148, 1.783, 14.033], [2.75, 0.137, 16.316], [0.152, 6.118, 14.9], [9.528, 7.389, 13.532], [4.336, 1.973, 15.14], [0.722, 5.31, 12.929], [9.888, 9.93, 12.863], [5.942, 9.598, 20.147], [7.64, 7.117, 18.316], [4.354, 10.444, 15.519], [7.78, 8.231, 15.312], [6.24, 6.2, 16.538], [5.996, 0.623, 16.345], [0.461, 3.017, 16.455], [1.139, 3.406, 13.418]]}, "structure_after_r2SCAN": {"cell_angstrom": [10.5, 10.5, 29.0], "elements": "O O O O Si O O Si Si Si O O Si O O O O Si Si O O O O O Si Si O Si O O O O O Si Si Si O Si Si Si Si O O O O O O Si O O O O O O O O O O Si Si Si O O Si O O Si O O O Si O O O Hf O O Hf O O O Hf O O Hf O Hf Hf O O O O Hf Hf Hf O O O Hf Hf O O O O O O O Hf Hf Hf Hf O O Hf Hf O O O O Hf O O Hf Hf O Hf O Hf O O O Hf O O O O O O Hf O O O O O O Ti O Mo Ti Ti O O O O O O O Ti O O O O O O Mo O O O Ti Ti", "tags": "01001011111001110110111010011010100000000111001001101010000100000110111021211212122221222112111221122222221111111222111112112112121212122222121111111111111111111111111111", "positions_angstrom": [[6.782, 2.084, 7.325], [9.461, 8.251, 10.684], [2.41, 1.189, 8.122], [6.141, 0.869, 5.085], [1.445, 6.315, 11.663], [6.708, 7.78, 6.353], [5.089, 7.527, 11.899], [10.517, 2.078, 10.701], [10.136, 5.057, 9.579], [6.347, 8.458, 11.545], [2.816, 3.32, 12.397], [4.824, 8.987, 5.206], [7.979, 6.825, 6.772], [5.058, 2.088, 11.817], [4.804, 6.094, 9.698], [0.816, 5.91, 10.256], [10.348, 5.186, 8.007], [2.431, 0.437, 9.555], [8.447, 7.388, 9.717], [9.706, 1.882, 7.727], [1.434, 1.341, 10.443], [7.392, 8.187, 12.726], [8.74, 5.8, 10.013], [5.014, 4.557, 7.522], [5.235, 0.778, 10.892], [10.426, 5.354, 6.391], [1.465, 5.712, 5.94], [8.127, 7.332, 13.851], [2.055, 9.395, 9.201], [2.702, 5.34, 8.217], [10.252, 3.517, 10.021], [10.083, 3.88, 5.835], [10.516, 2.4, 12.301], [9.359, 0.531, 8.562], [7.016, 2.098, 5.712], [4.957, 0.007, 5.813], [5.346, 5.989, 5.263], [6.513, 0.741, 8.182], [1.21, 9.049, 7.845], [5.143, 7.518, 5.873], [9.977, 2.309, 6.181], [6.981, 7.919, 10.154], [6.597, 3.493, 15.784], [7.797, 5.777, 14.097], [9.336, 6.486, 5.896], [7.905, 10.429, 8.2], [3.801, 0.316, 10.355], [2.366, 6.455, 7.09], [0.948, 1.643, 5.846], [6.008, 10.021, 11.535], [6.111, 1.242, 9.63], [7.331, 5.355, 6.961], [1.193, 7.885, 11.974], [8.602, 1.874, 5.372], [3.913, 3.658, 9.91], [1.222, 7.476, 7.636], [6.362, 3.542, 5.312], [3.753, 7.246, 6.736], [2.174, 0.802, 6.526], [4.558, 6.145, 11.312], [5.979, 4.816, 6.242], [10.334, 9.829, 8.121], [5.356, 10.391, 7.411], [4.13, 4.898, 8.838], [1.809, 9.721, 6.498], [3.001, 6.092, 11.611], [4.213, 3.44, 11.531], [3.577, 0.885, 5.706], [9.425, 1.016, 10.115], [5.1, 4.747, 11.953], [10.201, 8.487, 12.132], [8.545, 7.534, 8.091], [7.86, 5.723, 21.846], [9.652, 4.376, 19.635], [2.608, 6.842, 22.142], [2.638, 7.104, 20.004], [2.641, 4.386, 19.637], [9.61, 1.591, 22.144], [9.56, 7.043, 20.001], [7.858, 8.25, 21.654], [7.697, 1.84, 17.966], [4.358, 4.259, 23.242], [4.35, 3.002, 21.659], [6.108, 8.215, 23.605], [2.608, 1.594, 22.144], [4.324, 7.043, 18.102], [6.11, 6.841, 22.137], [4.357, 9.508, 23.24], [2.611, 5.408, 23.672], [9.49, 5.912, 16.12], [9.638, 9.549, 19.383], [0.855, 8.249, 21.656], [7.927, 8.575, 19.557], [2.746, 0.719, 18.117], [4.401, 3.233, 19.547], [6.111, 5.407, 23.666], [0.856, 3.0, 21.661], [4.424, 9.924, 18.135], [6.119, 0.547, 18.398], [6.109, 1.591, 22.142], [9.609, 2.964, 23.614], [2.606, 8.216, 23.612], [6.108, 0.155, 23.669], [2.609, 0.157, 23.67], [4.358, 0.476, 21.85], [7.858, 2.999, 21.658], [6.123, 4.34, 19.774], [9.637, 5.832, 18.223], [7.956, 3.131, 19.502], [0.778, 3.072, 19.496], [4.363, 8.48, 19.543], [7.324, 9.479, 17.699], [9.336, 3.252, 16.141], [0.858, 9.504, 23.241], [7.859, 9.504, 23.239], [9.609, 0.154, 23.67], [4.494, 4.538, 17.746], [2.282, 9.628, 19.255], [6.051, 7.112, 19.985], [7.923, 1.717, 15.862], [9.474, 0.438, 15.59], [7.859, 0.474, 21.852], [2.592, 5.879, 18.331], [6.104, 5.808, 18.4], [9.608, 8.212, 23.608], [0.712, 8.434, 19.602], [1.548, 7.037, 15.345], [7.86, 4.257, 23.239], [6.103, 1.85, 20.026], [9.607, 5.406, 23.668], [4.491, 1.914, 17.99], [0.859, 4.256, 23.245], [2.649, 1.837, 19.919], [6.107, 2.967, 23.61], [7.841, 4.652, 17.902], [0.859, 0.473, 21.851], [0.86, 5.721, 21.852], [2.607, 2.966, 23.616], [9.61, 6.84, 22.139], [4.35, 8.251, 21.656], [9.627, 1.947, 20.039], [4.357, 5.725, 21.851], [0.841, 4.466, 17.766], [0.878, 7.032, 18.129], [5.292, 8.785, 15.762], [6.874, 8.154, 16.495], [1.061, 4.375, 14.979], [4.382, 3.446, 15.925], [7.721, 4.957, 15.811], [9.873, 0.92, 13.914], [4.309, 10.169, 13.673], [0.964, 1.824, 17.825], [2.727, 3.077, 16.463], [0.896, 2.022, 14.591], [4.147, 4.708, 14.846], [8.331, 1.796, 13.861], [2.945, 0.124, 16.097], [0.344, 6.139, 14.727], [9.696, 7.413, 13.355], [4.512, 1.971, 14.91], [0.805, 5.325, 12.806], [10.092, 9.964, 12.711], [6.168, 9.648, 19.92], [7.849, 7.15, 18.095], [4.55, 10.45, 15.305], [8.053, 8.252, 15.182], [6.445, 6.228, 16.325], [6.192, 0.649, 16.112], [0.643, 3.024, 16.29], [1.264, 3.434, 13.32]]}, "run_times": ["melt and quench of 2 cells with the learned potential PET-MAD, 64 runs (170 atoms): 2,052 to 5,872 s each on 4 vCPUs (AMD EPYC, Intel Xeon).", "r²SCAN relaxation, 127 runs (170 atoms): 117 to 719 s each on 16 vCPUs (AMD EPYC, Intel Xeon).", "HSE06 single point, 4 runs (170 atoms): 478 to 1,026 s each on 16 vCPUs (AMD EPYC, Intel Xeon)."]}